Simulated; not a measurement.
{"step": "CH3CH(CH3)OH* → CH3CH(CH2)OH* + H*", "face": "Mo(110)", "about": "Part of a network of reactions for the thermal atomic layer deposition of Mo on itself. The slab was cut from the crystal at rev-vdW-DF2's lattice (a = 3.149 Å), and is 6.7 Å thick, with its lowest 50% of atoms held. In rev-vdW-DF2's tests of this slab with Cl, CO and an adatom, a finer k-mesh than the energies' moved an energy of adsorption by up to 0.03 eV (1.5%), a wider cell (where the site was the same) by 0.02 eV (0.8%), and more held layers by 0.02 eV (0.9%), where the percentages are of those energies' mean size. ", "method": "Plane-wave PAW DFT in our DFT code. rev-vdW-DF2 made the structures and vibrations, from starts that learned potentials proposed, and r²SCAN+rVV10, optB88-vdW and RPBE are single points on those structures. optB88-vdW is close kin to rev-vdW-DF2, so their agreement shows little, and RPBE has no dispersion, so it binds large fragments too weakly. A star marks what is adsorbed. Each fragment is alone in its cell on a clean face, where a film that grows is crowded and rough. Energies are electronic, with no zero-point energy unless they say so. The slab is Mo64, with its lowest 32 atoms held, in a cell of 1.12 nm² by 25 Å, with a dipole correction. Its k-mesh is 2×2 shifted for structures and 3×3 for energies, which are extrapolated from a Gaussian smearing of 0.2 eV. Each energy had a search for lower electronic states. rev-vdW-DF2's also tested for a magnet, and the other methods have spin only where it found one. Wavenumbers are with the slab held still, so by the reduced mass the stretch of a bond to one of its atoms is too low, by up to about half where that atom is much the lighter. Reactants and products are each at their lowest found, and apart, from runs that aren't among those timed here. Free molecules and solids were relaxed in rev-vdW-DF2 too, in cells and meshes of their own, and each method has one cutoff for them and the slab. Atoms count as bonded within 1.22 times the sum of their covalent radii plus 0.1 Å, and hollows of different stacking aren't told apart.", "search": "The learned potential PET-MAD began 18 scans and 40 guesses with the bonds half made, and refined the lowest, which it also tried at 24 other places. Another learned potential climbed from 32 copies of the lowest tops. DFT tried 4 of the lowest paths, and a lower one may exist. Moves between sites and conformers are taken to be faster than the step. One calculator jumped between all these structures, which is the likely cause of any warning on its trajectory's energy.", "known_errors": ["Against 15 barriers of small molecules on Ru, Rh, Ir and NiAl, derived from measurements (three are those of functionals that match molecular beams, one of them RPBE), the mean absolute error was 0.41 eV (46% of the mean size) in rev-vdW-DF2, 0.50 (55%) in r²SCAN+rVV10, 0.35 (39%) in optB88-vdW and 0.16 (18%) in RPBE. On average rev-vdW-DF2 put the 7 from the gas 0.56 eV (77%) too low, the 5 splittings on the surface 0.29 eV (31%) too low and the 3 recombinations 0.28 eV (22%) too high. In rev-vdW-DF2, 29 differences between them of over 0.2 eV (0.87 on average) were 58% off, and 86% had the right sign. So rev-vdW-DF2 missed our pass mark (0.2 eV and 25%, with differences under 50% off and 85% right in sign). RPBE met it. Trends between faces are barely tested. No measured case had a halogen, a precursor or a large ligand, or was on Mo or a silicide.", "A random 162 steps were searched again on PET-MAD alone, about three times as hard and from another seed. In rev-vdW-DF2 its top was over 0.1 eV lower (about 14% of a typical barrier) in 24, and that much higher in 11. Only 10 of the lower ones were converged saddles that lead to the products, and those were at most 0.5 eV lower.", "As a test of the program alone, VASP made r²SCAN+rVV10 single points on the same structures for 1099 steps of smaller fragments without spin. Its barriers differed from our DFT code's by a mean 0.004 eV (0.6% of their mean size), and by at most 0.03."], "outcome": "The top is a saddle that was converged on DFT's forces, with a negative curvature along its mode. DFT relaxations from its two sides gave the structures before and after it. Those could stop at 0.05 eV/Å, so either may be a shelf and no true minimum.", "top_above_the_reactants_eV": {"rev-vdW-DF2": 0.69, "r²SCAN+rVV10": 0.69, "optB88-vdW": 0.77, "RPBE": 0.97, "range": "0.28 eV, 36% of their mean size (0.08 eV without RPBE)"}, "top_above_the_free_molecule_eV": {"rev-vdW-DF2": -0.34, "r²SCAN+rVV10": -0.5, "optB88-vdW": -0.31, "RPBE": 0.84, "range": "1.34 eV, 269% of their mean size (0.19 eV without RPBE)", "signs": "differ, but only by RPBE's"}, "reaction_energy_eV": {"rev-vdW-DF2": -0.52, "r²SCAN+rVV10": -0.64, "optB88-vdW": -0.44, "RPBE": -0.16, "range": "0.48 eV, 109% of their mean size (0.20 eV without RPBE)", "signs": "agree"}, "rates": {"about": "By transition-state theory, at kT/h over the highest in free energy of the top and the two sides, with no tunnelling, diffusion or count of equivalent paths. Where two fragments meet, a constant is per site, and is to be multiplied by both coverages. The adsorbate's atoms vibrate harmonically on a rigid slab, with imaginary modes and those under 50 cm⁻¹ raised to that, which understates the entropy of what is loosely bound.", "°C": [200, 300, 400], "forward": {"rev-vdW-DF2_zero_point_change_to_the_top_eV": -0.19, "rev-vdW-DF2_prefactor_over_the_top_at_300_°C_per_s": "1.1e+12", "log10_rate_constant_per_s": {"rev-vdW-DF2": [6.6, 7.6, 8.3], "r²SCAN+rVV10": [6.6, 7.6, 8.3], "optB88-vdW": [5.8, 6.9, 7.7], "RPBE": [3.6, 5.1, 6.2], "range": [3.0, 2.5, 2.1], "range_without_RPBE": [0.8, 0.7, 0.6]}}, "backward": {"rev-vdW-DF2_zero_point_change_to_the_top_eV": -0.03, "rev-vdW-DF2_prefactor_over_the_top_at_300_°C_per_s": "2.0e+13", "log10_rate_constant_per_s": {"rev-vdW-DF2": [0.6, 2.9, 4.5], "r²SCAN+rVV10": [-0.7, 1.8, 3.6], "optB88-vdW": [0.6, 2.9, 4.5], "RPBE": [1.4, 3.6, 5.1], "range": [2.1, 1.8, 1.5], "range_without_RPBE": [1.3, 1.1, 0.9]}}, "from_the_gas": {"about": "Of an ideal gas that is trapped at every collision, and then either leaves or takes this step, on 15 sites a nm².", "collisions_per_site_and_s_at_10_Pa": [10000.0, 9500.0, 8700.0], "log10_chance_per_collision": {"rev-vdW-DF2": [-0.3, -0.7, -1.2], "r²SCAN+rVV10": [0.0, -0.1, -0.3], "optB88-vdW": [-0.4, -0.9, -1.4], "RPBE": [-12.4, -11.0, -10.0], "range": [12.4, 10.9, 9.7], "range_without_RPBE": [0.4, 0.8, 1.1]}}}, "in_rev-vdW-DF2": {"apart": {"CH3CH(CH3)OH*": "O to 2 Mo", "CH3CH(CH2)OH*": "C to 2 Mo; H to 1 Mo; O to 2 Mo", "H*": "H to 3 Mo"}, "along_the_path": {"before": {"eV_against_the_top_on_the_structures_mesh": -0.57, "parting_C7–H8_Å": 1.1, "bonded": "O to 2 Mo"}, "top": {"eV_against_the_top_on_the_structures_mesh": 0.0, "parting_C7–H8_Å": 1.54, "bonded": "C to 1 Mo; H to 1 Mo; O to 2 Mo"}, "after": {"eV_against_the_top_on_the_structures_mesh": -1.17, "parting_C7–H8_Å": 2.81, "bonded": "C to 2 Mo; H to 3 Mo; H to 1 Mo; O to 2 Mo"}}, "at_the_top": {"bonds_to_the_slab_Å": {"C7–Mo(s)": [2.44], "H8–Mo(s)": [1.87], "O11–Mo(s)": [2.3, 2.35]}, "own_bonds_Å": {"C1–C5": 1.51, "C5–C7": 1.5, "C5–O11": 1.55}, "bader_charge_e": -0.47, "bader_charges_e": {"C1": 0.02, "C5": 0.32, "C7": -0.21, "O11": -1.08}, "work_function_eV": {"clean": 4.84, "with_it": 3.89}, "d_band_centre_of_the_bonded_atoms_when_clean_eV": -0.21, "largest_move_of_a_slab_atom_Å": 0.1, "wavenumbers_cm-1": "1042i 59 90 132 166 223 234 280 395 447 496 534 540 649 722 875 945 978 1037 1054 1131 1168 1278 1320 1358 1382 1427 1432 1491 2921 2923 2964 2996 3013 3014 3395", "structure_Å": "C1 0.00 0.00 3.70; H2 0.65 -0.55 3.00; H3 -0.81 -0.67 4.03; H4 0.60 0.27 4.59; C5 -0.54 1.25 3.05; H6 -1.23 1.80 3.72; C7 0.48 2.18 2.47; H8 -0.23 2.87 1.29; H9 0.51 3.15 2.98; H10 1.50 1.75 2.48; O11 -1.48 0.80 1.91; H12 -2.35 0.51 2.27; Mo(s) 0.93 2.04 0.07; Mo(s) -0.89 -0.53 0.05; Mo(s) -1.94 2.06 0.05"}}, "notes": ["No barrier was sought between the gas and its adsorbed state."], "run_times": ["a search for a fragment's poses with the learned potential PET-MAD (76 atoms): 435 s on 16 vCPUs (AMD EPYC).", "a search for a step's saddles with the learned potential PET-MAD (76 atoms): 461 s on 16 vCPUs (AMD EPYC).", "rev-vdW-DF2 search for a saddle and its ends in our DFT code, with the learned potential PET-MAD choosing the steps, 2 runs (76 atoms): 686 to 910 s each on 16 vCPUs (AMD EPYC).", "rev-vdW-DF2 relaxation of a slab in our DFT code (64 atoms): 29 s on 16 vCPUs (AMD EPYC).", "rev-vdW-DF2 single point on a slab in our DFT code, with a search for lower electronic states, 3 runs (64 to 76 atoms): 20 to 379 s each on 16 vCPUs (AMD EPYC).", "r²SCAN+rVV10 single point on a slab in our DFT code, with a search for lower electronic states, 2 runs (64 to 76 atoms): 166 to 224 s each on 16 vCPUs (AMD EPYC).", "optB88-vdW single point on a slab in our DFT code, with a search for lower electronic states, 2 runs (64 to 76 atoms): 41 to 65 s each on 16 vCPUs (AMD EPYC).", "RPBE single point on a slab in our DFT code, with a search for lower electronic states, 2 runs (64 to 76 atoms): 45 to 57 s each on 16 vCPUs (AMD EPYC).", "searches for saddles and their ends with a learned potential, and not DFT (76 atoms): 23 s on one shared H100.", "rev-vdW-DF2 force constants of an adsorbate by finite differences in our DFT code, 2 runs (76 atoms): 614 to 906 s each on 16 vCPUs (AMD EPYC)."]}